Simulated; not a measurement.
{"formula": "RbMnZnH6", "space_group": "P-6m2", "property": "band gap", "method": {"name": "HSE06, without phonons or spin–orbit coupling", "program": "dft", "known_error": "In our tests on 44 magnetic insulators of 3d metals, HSE06 missed the measured gap, mostly an edge of absorption, by 0.7 eV on average, and was usually too wide."}, "notes": ["Whether the gap is direct is judged in the zone of the magnetic cell, which is twice as large as the crystal's primitive cell and folds its bands.", "HSE06 can hold up moments and open a false gap in a compound that is really a metal, as many with one d electron or a mixed valence are.", "The remaining notes are on the crystal's structure and ground state.", "r²SCAN can choose the wrong magnetic order, or give one to a crystal that really has none."], "structure": {"cell": {"a": 4.587, "c": 5.713}, "sites": [["Rb", "1a", 0, 0, 0], ["Mn", "1d", "1/3", "2/3", 0.5], ["Zn", "1f", "2/3", "1/3", 0.5], ["H", "6n", 0.4819, 0.5181, 0.3059]], "relaxed_in": "r²SCAN", "starting_structure": "a calculated one from the Alexandria database"}, "values": {"band_gap_eV": 2.12, "gap_type": "direct", "least_direct_gap_eV": 2.12}, "ground_state": {"method": "r²SCAN", "program": "dft", "energy_above_hull_meV_per_atom": 57, "band_gap_eV": 0.48, "magnetic_order": "antiferromagnetic"}, "run_times": {"this_property": ["HSE06 single point with band energies (18 atoms, 50 k-points, bands at 5 k-points, spin-polarised): 71 s on 16 vCPUs (Intel Xeon)."]}}